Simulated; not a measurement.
{"material": "amorphous Si₅₀Al₃₂Hf₁₈ oxynitride with 50% N", "nominal_atomic_percent": {"Al": 12.94, "Hf": 7.28, "N": 29.77, "O": 29.77, "Si": 20.23}, "how_its_cells_were_made": "The learned potential PET-MAD-S 1.6 cooled 6 melts of about 99 atoms (starting temperature 3800 to 4200 K) at 83 to 92 K/ps, with its pressure corrected to DFT's, to 45% of their starting temperature, and then to 300 K in a few ps. VASP, in r²SCAN+rVV10 without spin, then relaxed each glass's atoms and volume at 0 K. Springs kept the hot anions from pairing. So fast a quench leaves more disorder than a real glass has, and the composition may really crystallise or unmix.", "cell": "Number 2 of 6. One cell's values scatter about the glass's.", "atoms_in_the_cell": {"Al": 13, "Hf": 8, "N": 31, "O": 31, "Si": 21}, "structure": {"method": "A learned potential's quench, last relaxed in r²SCAN+rVV10 by our DFT code.", "cubic_cell_side_angstrom": 10.831, "positions_angstrom": {"Al": [[5.5, 7.77, 0.53], [10.56, 4.29, 9.96], [8.31, 3.19, 9.64], [0.07, 7.34, 7.65], [9.4, 10.76, 5.9], [7.79, 0.61, 8.38], [0.4, 1.48, 3.41], [9.36, 3.57, 1.89], [9.03, 4.49, 7.31], [9.79, 8.27, 9.94], [8.37, 8.84, 3.82], [2.82, 6.53, 2.38], [6.06, 3.17, 7.52]], "Hf": [[7.64, 8.22, 7.2], [2.55, 0.81, 1.6], [5.59, 6.47, 3.9], [3.66, 0.85, 4.66], [10.03, 0.79, 0.27], [2.79, 8.44, 5.55], [0.6, 8.89, 1.91], [2.91, 3.81, 4.03]], "N": [[6.49, 1.15, 1.8], [4.55, 8.73, 10.03], [0.61, 0.14, 2.01], [2.12, 2.43, 0.4], [2.62, 10.79, 10.47], [8.1, 1.19, 10.12], [5.24, 0.5, 10.72], [2.43, 4.49, 7.56], [6.62, 3.27, 10.58], [9.32, 0.77, 7.45], [0.38, 1.13, 9.45], [2.19, 8.3, 3.19], [7.57, 2.26, 4.09], [1.42, 7.2, 6.45], [6.34, 6.04, 0.09], [8.76, 5.37, 1.77], [5.28, 4.72, 8.35], [4.46, 7.37, 2.03], [3.9, 4.38, 10.38], [9.36, 3.85, 5.64], [4.16, 10.42, 2.52], [10.34, 3.26, 3.39], [10.0, 1.01, 4.65], [6.9, 9.98, 7.69], [3.18, 6.65, 9.11], [5.97, 7.38, 8.14], [2.21, 1.92, 3.39], [9.97, 3.34, 8.55], [1.28, 4.57, 5.15], [7.54, 7.24, 3.69], [1.31, 5.05, 10.39]], "O": [[3.53, 5.76, 3.94], [5.48, 6.16, 5.86], [8.84, 5.04, 9.98], [8.99, 1.66, 1.94], [6.32, 9.17, 1.29], [10.28, 9.56, 0.14], [0.53, 7.47, 9.4], [5.19, 0.26, 5.78], [3.23, 2.51, 5.89], [9.76, 8.11, 2.77], [3.78, 8.48, 7.21], [7.65, 3.54, 8.02], [8.62, 7.46, 0.02], [2.51, 4.71, 1.99], [10.07, 5.96, 4.05], [4.72, 2.6, 3.8], [10.0, 3.1, 0.34], [0.87, 2.1, 6.92], [6.24, 4.65, 3.49], [9.42, 8.26, 8.17], [7.92, 10.4, 3.34], [1.75, 7.35, 0.83], [4.21, 10.73, 8.25], [5.95, 3.5, 5.87], [4.56, 8.42, 4.41], [7.8, 5.95, 7.13], [2.39, 10.34, 5.33], [8.81, 9.12, 5.56], [6.17, 1.49, 7.93], [2.84, 2.12, 8.59], [10.6, 5.61, 7.36]], "Si": [[2.46, 4.08, 0.44], [6.13, 5.93, 7.32], [10.52, 1.83, 8.04], [5.61, 4.61, 10.3], [5.51, 0.07, 7.33], [4.38, 7.87, 8.59], [9.18, 2.51, 4.66], [5.58, 10.59, 1.45], [1.34, 5.49, 6.58], [7.76, 1.08, 2.87], [8.93, 6.51, 3.03], [8.06, 5.97, 0.28], [10.53, 4.5, 4.58], [1.79, 6.68, 10.15], [4.15, 10.36, 9.85], [2.3, 2.79, 7.2], [3.55, 5.0, 8.77], [6.56, 1.6, 0.12], [6.16, 3.25, 4.3], [2.01, 1.41, 9.82], [3.88, 8.74, 2.92]]}}, "density": {"method": "The volume that VASP's r²SCAN+rVV10 gave after the learned potential's quench.", "known_error": "It was 4% from the measured density (root mean square) in 45 oxide glasses and dense films.", "g_per_cm3": 4.31}, "thermal_conductivity": {"method": "Calculated by the harmonic theory of Allen and Feldman, in r²SCAN+rVV10 without spin, by our plane-wave PAW DFT code. That relaxed the cell's atoms again at its volume, to 0.003 eV/Å, and found its force constants by perturbation theory, at 500 eV and Γ. They were interpolated to 4×4×4 wavevectors, with the long-ranged forces of the Born charges. A mode's diffusivity sums its couplings to the others by the heat flux, and we gave that sum's delta function a Gaussian's standard deviation of 1.5 meV, which is four spacings of the lower half of the modes. The modes have Bose–Einstein statistics, and the structure is frozen at every temperature. Anharmonicity, the long free paths of sound waves, any electrons' heat and a film's interfaces are left out.", "known_error": "It usually reads low, and it failed its check on films. For about 55 bulk oxide glasses at room temperature, it gave a median 0.8 of the measured value, and 0.65 to 1.1 for eight in ten. About a quarter of those were measured as diffusivities, which we multiplied by our own heat capacities. For 19 oxide and nitride films the median was 0.8 too, but that range was 0.5 to 1.6, and it predicted the changes between one laboratory's films no better than assuming none. In–Zn and In–Ga–Zn oxides read 0.45 to 0.75, and no oxide of Hf or Zr could be checked. Other temperatures are nearly unchecked, and the cold values can be much lower still, as Si₃N₄'s was at 100 K.", "at_300_k_w_per_m_k": 0.891, "along_x_y_and_z_at_300_k_w_per_m_k": [0.853, 1.0, 0.815], "by_temperature_w_per_m_k": {"100 K": 0.354, "150 K": 0.546, "200 K": 0.695, "250 K": 0.806, "300 K": 0.891, "400 K": 1.0, "500 K": 1.07, "600 K": 1.12}}, "dielectric_response": {"method": "Perturbation theory in r²SCAN+rVV10 by our DFT code, on a shifted 2×2×2 mesh, with the ions' part from the harmonic modes at Γ. One soft mode can dominate that part in a cell.", "known_error": "These weren't themselves checked against measurements. In 356 oxide cells both constants were a median 2% above those of a method in VASP, whose static constant erred by about 25% against measured oxides. That one was 1.6 to 1.8 times too high for five of nine films with much La or Zr, and only 0.4 to 0.6 of the four highest measured constants, those of Nb₂O₅, SrTa₂O₆, LaLuO₃ and a bismuth borate.", "electronic_dielectric_constant": 3.7, "static_dielectric_constant": 9.46, "mean_born_charges_e": {"Al": 2.78, "Hf": 4.63, "N": -2.44, "O": -2.12, "Si": 3.24}}, "run_times": ["r²SCAN+rVV10 relaxation, perturbation theory with a field and Allen–Feldman sums in our DFT code (104 atoms): 472 s on 16 vCPUs (AMD EPYC)."]}